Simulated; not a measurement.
{"formula": "La4Rh7As6", "space_group": "Im-3m", "property": "optical response and colour of a metal", "method": {"name": "r²SCAN", "program": "dft", "known_error": "In our tests on 21 metals, its reflectance near 633 nm missed the measured one by 4 percentage points in the median, but by 19 to 28 in copper, TiN and AuAl₂, and in an earlier test by 38 in VN."}, "notes": ["The spectrum is that of independent particles, without local fields or spin–orbit coupling. The free electrons' damping isn't calculated, but taken as 0.1 eV. The transitions between bands are smeared by 0.1 eV, and their lifetimes, which would smooth peaks and dips, are left out.", "A reflectance is a flat surface's at normal incidence, and the colour is that of its mirror reflection in daylight. They and ε are means over polarisations. The film is free-standing and has that mean ε, and the sunlight is AM1.5G. The sphere is far smaller than the wavelength, and a value for a range is a mean over photon energy. The dip is the lowest clear local minimum from 390 to 750 nm, and its place is only rough.", "r²SCAN misplaces the f levels of La, so the transitions from or to them are unreliable.", "The lowest plasmon is taken as the first energy at which ε₁ rises through zero with an ε₂ under 2, or under 5 if that zero is sharp. The strongest peak of energy loss can lie far higher. Over 8 eV ε₁ often grazes zero, so the plasmon can be many eV wide, and another zero could have counted. Its energy hasn't been tested against measurement."], "structure": {"cell": {"a": 8.622}, "sites": [["La", "8c", 0.25, 0.25, 0.25], ["Rh", "2a", 0, 0, 0], ["Rh", "12d", 0.25, 0, 0.5], ["As", "12e", 0.3279, 0, 0]], "relaxed_in": "r²SCAN", "starting_structure": "a guess, made by putting other elements into a known structure and scaling its cell"}, "values": {"unscreened_plasma_energy_of_free_electrons_eV": 2.27, "lowest_plasmon_eV": 15.83, "interband_onset_eV": null, "reflectance_percent": {"450 nm": 37, "550 nm": 46, "633 nm": 53, "650 nm": 54}, "permittivity_at_633_nm": {"ε1": -1.8, "ε2": 16}, "dip_in_reflectance": {"wavelength_nm": 460, "reflectance_percent": 36}, "interband_ε2": {"0.5 eV": 57, "0.75 eV": 53, "1 eV": 36, "1.25 eV": 20, "1.5 eV": 20, "2 eV": 15, "3 eV": 13, "5 eV": 11}, "plasmonic_quality_−ε1/ε2_at_633_nm": 0.11, "colour_CIELAB": {"L*": 73, "a*": 4, "b*": 9, "C*": 9}, "sunlight_absorbed_by_an_opaque_piece_percent": 48, "daylight_through_a_10_nm_film_percent": 34, "absorption_of_a_small_sphere_in_water_um2_per_um3": {"400 to 700 nm": 16, "700 to 1350 nm": 5.8}, "mean_interband_ε2_from_800_to_2500_nm": 37}, "ground_state": {"method": "r²SCAN", "program": "dft", "energy_above_hull_meV_per_atom": 93, "magnetic_order": "none"}, "notes_on_the_results": {"notes": ["The mean ε₁ first rises through zero at 0.35 eV, but with an ε₂ of 79 that is too damped to count as a plasmon. The lowest zero that is sharp, or has little loss, is the plasmon at 15.83 eV.", "Up to 8 eV, the mean ε₂ of the transitions between bands has local peaks of 13 at 3.1 eV and 12 at 5.2 eV. It is already over 1 at 0.3 eV, the lowest energy that is looked at, so no onset is given. A clear window, in which it stays under 1 just above the plasmon, is looked for only where the plasmon lies under 5 eV.", "Between 0.5 and 5 eV, a small sphere of it in water absorbs with its most prominent peak at 2.36 eV, where its cross-section for each volume is 20 μm² per μm³ and ε is 1.3 + 11i. By 5 eV that cross-section has risen further, to 35. The sphere's plasmon needs ε₁ near −3.5 and a small ε₂."]}, "run_times": {"this_property": ["r²SCAN single point with independent-particle optics (17 atoms, 6×6×6 k-mesh, 304 bands, k·p interpolation between the k-points): 4.1 min on 4 vCPUs (Intel Xeon)."]}}